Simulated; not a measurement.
{"material": "amorphous SiO₂/largely crystalline HfO₂ with an oxide layer of 75% Ce and 25% Tc", "family": "dipole layers between amorphous silica and largely crystalline hafnia", "design": {"dopant": "Ce", "codopant": "Tc", "share": 25}, "added_cations_1e14_per_cm2": {"Ce": 5.44, "Tc": 1.81}, "method": "Learned potentials made this structure. NEP89 quenched the two films, and PET-MAD relaxed them, and then, with every mass set to 25 u, melted the middle of the stack at 5000 K, held it at 3200 K for 4.5 ps, cooled it to 1400 K in 9 ps and then to 100 K, and relaxed it. r²SCAN at 500 eV (PAW, Γ point, dipole correction) then relaxed it for up to 12 steps, towards 0.12 eV/Å. Atoms tagged 0 stayed where the potentials put them, and those tagged 2 moved as one body. The undoped stacks' and crystalline oxides' values were calculated beforehand in the DFT code, with the same PAW files. A threshold shift is the vacuum step of a blank, which is the same stack with a layer of HfO₂, less this stack's. In trials with Tc alone, no chain of bonds joined the silica to the hafnia in 8 of 11 cells. The shift of such a cell is that of two separate faces with the oxide between them, and not of a bonded gate stack.", "check_against_measurements": "This method missed its check: for six elements, differences between mean shifts were 0.32 V off, where 0.25 was allowed and predicting no change gives 0.44. That supports a large change's direction, and not its size. The other quantities are unchecked. No measured shift was compared for Ce. No measured shift was compared for Tc.", "limits": "There is no silicon channel, gate metal or fixed charge, and the layer was put at the interface by hand. The potentials have no explicit long-range electrostatics. PET-MAD's energies favour large dipoles more than r²SCAN's do, so it probably exaggerates differences between layers. The slab's free faces can set its gap. The melt's height is fixed by an assumed volume for each oxide, which the added thickness mostly repeats.", "note": "This is one small glass. Its step scatters from glass to glass by 0.6 to 1.2 V, depending on the layer, so only the mean of many is a prediction. A state's shares are as the DFT code divides it among the atoms, and another division would give other shares.", "zero_of_the_shifts": "The blank only adds HfO₂ to HfO₂, which should shift nothing, yet its vacuum step lies 0.26 ± 0.05 V from that of the stack with no layer, for an unknown cause. So the zero of these shifts is unsure by about that much, and those from the blank were mostly more negative than the measured ones.", "threshold_shift_of_all_cells_V": {"mean": -0.52, "standard_error": 0.061, "cells": 114, "mean_from_the_stack_with_no_layer": -0.253}, "r2SCAN": {"vacuum_step_hafnia_less_silica_eV": -1.588, "slab_gap_eV": 1.559, "highest_filled_state_shares": {"Si": 0.0, "O": 0.95, "Hf": 0.03, "Tc": 0.0, "Ce": 0.02}, "lowest_empty_state_shares": {"Si": 0.0, "O": 0.44, "Hf": 0.02, "Tc": 0.41, "Ce": 0.13}, "threshold_shift_V": 0.321, "largest_force_left_eV_per_angstrom": 1.145, "dopants": {"Ce": {"effective_coordination_number": 4.71, "oxygen_bond_angstrom": 2.176, "share_of_its_oxygens_on_Si": 0.29, "share_of_its_oxygens_on_Hf": 0.58}, "Tc": {"effective_coordination_number": 4.03, "oxygen_bond_angstrom": 1.728, "share_of_its_oxygens_on_Si": 0.0, "share_of_its_oxygens_on_Hf": 0.5}}, "Si_O_Si_bridges": 42, "oxygens_on_one_Si": 12, "O_O_bonds": 0}, "structure_from_the_learned_potentials": {"cell_angstrom": [10.5, 10.5, 30.0], "elements": "Si O Si O O O O O O Si O O Si O O O Si O O O Si O O O Si O O O O O Si O Si Si Si Si Si Si O O O O O Si Si O O O Si O O Si O Si Si O O Si O Si O O O O Si O O O O O Si O O O O Hf O O O O Hf O O Hf O Hf Hf O O O O O Hf O Hf O Hf O Hf Hf Hf O Hf O Hf O Hf O Hf O O Hf O O Hf O Hf O O O O O O Hf Hf Hf Hf O O O O Hf O O O O O O O O O Hf O O Tc O O O O O O Ce Tc Ce O O O O O Ce O Ce O O Ce O O O O Ce O", "tags": "110101100111101110000000111110101111000111001001001010011001101110010001122221121222121211112112111212122211222112112211121112211222222211112212111111111111111111111111111", "positions_angstrom": [[7.985, 6.644, 13.873], [8.417, 2.116, 13.069], [9.562, 9.841, 6.381], [8.212, 5.81, 12.46], [8.583, 8.67, 5.773], [9.936, 4.564, 10.896], [0.558, 2.509, 12.115], [3.155, 3.699, 7.937], [9.185, 4.072, 5.677], [3.331, 5.483, 11.346], [2.505, 0.253, 9.62], [10.262, 7.195, 11.422], [8.067, 7.865, 9.453], [2.905, 9.26, 7.669], [4.12, 8.691, 10.058], [5.651, 3.275, 9.796], [2.78, 9.216, 9.26], [1.441, 1.63, 7.372], [7.373, 2.01, 5.856], [2.531, 6.176, 7.386], [7.741, 3.559, 6.308], [5.068, 5.57, 7.666], [2.299, 7.861, 5.446], [6.284, 1.317, 8.128], [1.93, 6.938, 17.333], [1.278, 3.016, 9.698], [9.458, 8.69, 9.45], [3.688, 2.145, 11.351], [7.183, 0.034, 12.098], [8.574, 0.166, 7.398], [6.952, 8.943, 12.168], [7.752, 3.458, 7.963], [3.984, 8.45, 11.678], [6.892, 2.54, 9.046], [4.943, 3.105, 11.273], [7.462, 1.604, 11.867], [7.122, 0.737, 6.871], [2.515, 6.272, 5.769], [0.587, 4.054, 7.392], [3.059, 9.562, 12.34], [6.125, 2.506, 12.264], [3.478, 5.609, 9.75], [2.121, 0.061, 5.468], [1.067, 1.28, 5.803], [9.208, 5.969, 11.182], [4.037, 5.784, 5.292], [10.129, 0.573, 5.469], [1.548, 8.276, 9.769], [3.575, 5.255, 8.221], [0.416, 9.106, 6.893], [4.575, 4.573, 11.866], [7.108, 8.424, 6.472], [6.57, 6.272, 14.601], [5.492, 5.781, 6.106], [1.964, 9.177, 6.343], [7.147, 8.395, 10.671], [5.398, 8.557, 12.55], [1.657, 3.068, 8.108], [7.347, 8.009, 8.032], [0.8, 3.746, 11.098], [8.37, 6.309, 9.821], [6.373, 9.893, 6.313], [3.425, 6.96, 11.922], [1.926, 4.763, 11.657], [0.151, 8.551, 10.568], [0.985, 2.749, 5.094], [1.237, 5.369, 5.221], [7.795, 1.954, 10.303], [6.233, 7.219, 5.84], [6.572, 4.59, 5.78], [0.334, 4.105, 5.791], [7.831, 8.236, 13.346], [7.823, 0.327, 17.229], [2.403, 8.242, 23.085], [0.64, 3.309, 24.9], [4.152, 7.129, 23.372], [5.898, 5.722, 22.886], [0.61, 1.685, 21.265], [4.1, 1.62, 21.177], [7.656, 0.502, 24.837], [6.104, 0.39, 20.755], [4.148, 3.313, 24.899], [0.647, 0.5, 24.843], [4.146, 1.878, 23.374], [1.405, 5.686, 16.516], [0.652, 7.126, 23.379], [9.581, 5.619, 20.885], [7.644, 3.312, 24.896], [5.98, 1.428, 18.99], [1.95, 1.001, 13.941], [0.489, 9.685, 20.907], [9.495, 1.618, 19.139], [9.394, 4.461, 24.474], [3.56, 6.812, 14.519], [5.744, 5.814, 20.764], [2.39, 0.465, 22.889], [9.293, 0.415, 20.733], [8.692, 3.094, 15.605], [7.658, 6.522, 18.494], [2.394, 4.461, 24.474], [2.374, 0.251, 20.739], [5.896, 2.993, 23.079], [0.655, 8.215, 19.515], [4.145, 5.752, 24.84], [0.642, 1.875, 23.372], [4.158, 8.561, 24.9], [10.118, 4.935, 16.05], [6.658, 4.814, 19.195], [5.897, 4.462, 24.468], [7.652, 8.561, 24.898], [5.903, 8.245, 23.077], [5.643, 0.794, 16.967], [7.668, 9.737, 20.436], [9.395, 5.721, 22.893], [4.224, 8.431, 18.896], [2.147, 6.695, 19.02], [9.405, 9.714, 24.47], [9.406, 8.243, 23.085], [3.866, 10.399, 15.493], [2.37, 9.282, 19.28], [9.457, 6.891, 19.282], [0.657, 8.558, 24.906], [4.481, 9.706, 20.446], [0.593, 2.975, 19.522], [2.479, 5.491, 20.688], [7.647, 1.877, 23.368], [5.905, 9.711, 24.469], [7.66, 6.478, 21.183], [8.056, 8.101, 17.02], [5.9, 0.469, 22.886], [7.643, 5.754, 24.846], [7.652, 7.128, 23.373], [4.149, 0.502, 24.842], [2.393, 2.989, 23.088], [9.401, 0.468, 22.882], [2.388, 5.717, 22.89], [9.882, 10.029, 15.699], [0.484, 3.841, 14.601], [4.046, 6.939, 21.165], [2.159, 1.573, 19.288], [0.646, 5.75, 24.851], [2.404, 9.711, 24.474], [7.675, 1.671, 21.317], [9.394, 2.996, 23.08], [9.014, 9.572, 17.08], [0.786, 4.412, 21.007], [0.26, 9.893, 11.442], [5.813, 7.192, 19.17], [10.318, 3.654, 17.715], [0.74, 8.034, 17.424], [8.311, 5.269, 17.178], [2.0, 0.773, 11.549], [2.934, 1.39, 15.368], [6.69, 3.031, 14.735], [1.517, 1.713, 16.297], [9.07, 3.994, 19.955], [4.272, 4.418, 20.757], [3.439, 7.527, 17.085], [9.25, 6.309, 14.815], [8.112, 3.155, 18.181], [6.287, 2.926, 16.83], [4.049, 2.796, 19.184], [5.293, 9.398, 17.543], [6.302, 1.085, 15.06], [4.882, 7.806, 15.148], [3.918, 1.722, 17.236], [3.868, 2.711, 14.822], [9.779, 9.669, 18.652], [2.365, 4.099, 19.097], [10.277, 2.053, 14.301], [0.745, 6.942, 21.21]]}, "structure_after_r2SCAN": {"cell_angstrom": [10.5, 10.5, 30.0], "elements": "Si O Si O O O O O O Si O O Si O O O Si O O O Si O O O Si O O O O O Si O Si Si Si Si Si Si O O O O O Si Si O O O Si O O Si O Si Si O O Si O Si O O O O Si O O O O O Si O O O O Hf O O O O Hf O O Hf O Hf Hf O O O O O Hf O Hf O Hf O Hf Hf Hf O Hf O Hf O Hf O Hf O O Hf O O Hf O Hf O O O O O O Hf Hf Hf Hf O O O O Hf O O O O O O O O O Hf O O Tc O O O O O O Ce Tc Ce O O O O O Ce O Ce O O Ce O O O O Ce O", "tags": "110101100111101110000000111110101111000111001001001010011001101110010001122221121222121211112112111212122211222112112211121112211222222211112212111111111111111111111111111", "positions_angstrom": [[8.212, 6.892, 13.779], [8.447, 2.438, 13.021], [9.562, 9.841, 6.381], [8.413, 5.863, 12.503], [8.583, 8.67, 5.773], [9.983, 4.702, 10.737], [0.559, 2.727, 12.126], [3.155, 3.699, 7.937], [9.185, 4.072, 5.677], [3.352, 5.613, 11.329], [2.463, 0.332, 9.653], [10.294, 7.303, 11.397], [8.057, 8.0, 9.455], [2.905, 9.26, 7.669], [4.105, 8.816, 10.079], [5.612, 3.315, 9.746], [2.766, 9.313, 9.257], [1.441, 1.63, 7.372], [7.373, 2.01, 5.856], [2.531, 6.176, 7.386], [7.741, 3.559, 6.308], [5.068, 5.57, 7.666], [2.299, 7.861, 5.446], [6.284, 1.317, 8.128], [2.26, 7.815, 17.197], [1.3, 3.059, 9.702], [9.477, 8.762, 9.418], [3.644, 2.278, 11.347], [7.189, 0.243, 12.215], [8.574, 0.166, 7.398], [6.941, 9.165, 12.105], [7.752, 3.458, 7.963], [3.963, 8.583, 11.688], [6.87, 2.562, 9.033], [4.919, 3.207, 11.235], [7.47, 1.802, 11.899], [7.122, 0.737, 6.871], [2.515, 6.272, 5.769], [0.587, 4.054, 7.392], [3.037, 9.661, 12.392], [6.108, 2.668, 12.241], [3.487, 5.71, 9.734], [2.121, 0.061, 5.468], [1.067, 1.28, 5.803], [9.268, 6.074, 11.142], [4.037, 5.784, 5.292], [10.129, 0.573, 5.469], [1.562, 8.348, 9.774], [3.575, 5.255, 8.221], [0.416, 9.106, 6.893], [4.599, 4.695, 11.827], [7.108, 8.424, 6.472], [6.877, 6.316, 14.55], [5.492, 5.781, 6.106], [1.964, 9.177, 6.343], [7.136, 8.702, 10.596], [5.408, 8.717, 12.524], [1.657, 3.068, 8.108], [7.347, 8.009, 8.032], [0.832, 3.886, 11.036], [8.276, 6.462, 9.932], [6.373, 9.893, 6.313], [3.473, 7.073, 11.978], [1.932, 4.914, 11.616], [0.164, 8.655, 10.541], [0.985, 2.749, 5.094], [1.237, 5.369, 5.221], [7.784, 2.037, 10.306], [6.233, 7.219, 5.84], [6.572, 4.59, 5.78], [0.334, 4.105, 5.791], [7.82, 8.407, 13.242], [7.85, 1.266, 17.164], [2.603, 9.253, 22.96], [0.84, 4.32, 24.775], [4.352, 8.139, 23.247], [6.097, 6.733, 22.761], [0.815, 2.676, 21.149], [4.304, 2.587, 21.028], [7.856, 1.513, 24.712], [6.261, 1.367, 20.623], [4.348, 4.324, 24.774], [0.846, 1.51, 24.718], [4.345, 2.888, 23.249], [1.596, 6.553, 16.487], [0.852, 8.136, 23.254], [9.83, 6.687, 20.747], [7.844, 4.322, 24.771], [6.116, 2.416, 18.87], [1.964, 1.43, 13.978], [0.641, 10.688, 20.661], [9.627, 2.645, 19.1], [9.594, 5.472, 24.348], [4.045, 6.258, 14.67], [5.904, 6.67, 20.635], [2.59, 1.476, 22.764], [9.458, 1.417, 20.66], [8.791, 3.75, 15.48], [7.941, 7.144, 18.522], [2.594, 5.471, 24.349], [2.573, 1.283, 20.612], [6.096, 4.004, 22.954], [0.925, 9.222, 19.301], [4.344, 6.763, 24.715], [0.842, 2.886, 23.246], [4.358, 9.571, 24.775], [10.416, 5.629, 15.945], [6.603, 5.488, 19.094], [6.097, 5.473, 24.343], [7.851, 9.572, 24.773], [6.102, 9.256, 22.952], [5.628, 1.619, 16.902], [7.876, 10.752, 20.288], [9.595, 6.732, 22.768], [4.43, 9.259, 19.015], [2.529, 7.726, 18.904], [9.605, 10.724, 24.344], [9.605, 9.254, 22.96], [3.951, 11.209, 15.691], [2.648, 10.317, 19.184], [9.711, 7.975, 19.144], [0.856, 9.569, 24.781], [4.71, 10.576, 20.514], [0.818, 3.925, 19.349], [2.643, 6.453, 20.587], [7.847, 2.888, 23.242], [6.104, 10.721, 24.344], [7.843, 7.334, 20.932], [8.096, 8.93, 17.038], [6.099, 1.479, 22.761], [7.843, 6.765, 24.72], [7.852, 8.139, 23.248], [4.348, 1.513, 24.717], [2.593, 4.0, 22.963], [9.6, 1.479, 22.757], [2.588, 6.728, 22.765], [9.714, 10.706, 15.492], [0.633, 4.436, 14.502], [4.264, 7.913, 20.995], [2.349, 2.602, 19.166], [0.846, 6.761, 24.725], [2.603, 10.722, 24.349], [7.833, 2.683, 21.198], [9.594, 4.006, 22.955], [8.936, 10.448, 16.978], [0.892, 5.372, 20.842], [0.249, 9.981, 11.433], [6.065, 7.954, 18.99], [10.548, 4.396, 17.525], [1.172, 9.0, 17.262], [8.494, 6.044, 17.012], [1.95, 0.89, 11.594], [2.931, 2.074, 15.331], [6.757, 3.709, 14.539], [1.532, 2.416, 16.283], [9.101, 5.398, 19.474], [4.367, 5.356, 20.754], [3.8, 8.232, 16.827], [9.504, 6.928, 14.692], [8.176, 3.966, 17.974], [6.391, 3.767, 16.643], [4.305, 3.857, 19.019], [5.451, 10.369, 17.794], [6.346, 1.774, 15.004], [5.096, 7.68, 14.991], [4.003, 2.741, 17.147], [3.782, 3.372, 14.636], [9.999, 10.626, 18.311], [2.546, 5.135, 18.978], [10.303, 2.644, 14.286], [1.01, 7.952, 21.055]]}, "run_times": ["melt and quench of 2 cells with the learned potential PET-MAD, 64 runs (171 atoms): 2,659 to 7,281 s each on 4 vCPUs (AMD EPYC, Intel Xeon).", "r²SCAN relaxation, 127 runs (171 atoms): 703 to 15,956 s each on 16 vCPUs (AMD EPYC, Intel Xeon).", "HSE06 single point, 4 runs (171 atoms): 905 to 3,491 s each on 16 vCPUs (AMD EPYC, Intel Xeon).", "r²SCAN relaxation, with no result as it passed its time limit: 21,604 s on 16 vCPUs (AMD EPYC)."]}